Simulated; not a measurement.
{"formula": "FeNi5As", "space_group": "P4/mmm", "property": "electric field gradients and quadrupole couplings", "method": {"name": "r²SCAN", "program": "our DFT code", "known_error": "In our tests on 74 crystals, none a known magnet or with a U, 83 quadrupole couplings lay typically 10% from the measured ones, but small ones can be far off, and in four salts with nearly degenerate d orbitals Fe's Mössbauer splittings were mostly 1.6 to 3 times too large."}, "notes": ["The gradients are for atoms at rest. Vzz is the tensor's principal value of largest size. A coupling is the size of eQVzz/h, for the isotope's tabulated quadrupole moment Q (Stone, IAEA, INDC(NDS)-0833, 2021). A site's number counts its element's sites in the structure's order.", "The gradients are those of the magnetic state, whose order, uneven filling of the orbitals or slight distortion can give a site a gradient or an asymmetry that the structure's symmetry forbids. Where it makes a site's atoms differ, the largest is given. An NQR line leaves out the hyperfine field of that order, which would split it.", "The remaining notes are on the crystal's structure and ground state.", "r²SCAN puts the magnetic metals Cr, Fe and Co too low in energy beside many of their compounds, so one that has been made can seem unstable, most of all where that element is among its competing phases.", "r²SCAN can give a metal moments that are too large, or that the real one lacks, and can choose the wrong order."], "caution": "Some of these results are doubtful; see the notes after them.", "structure": {"cell": {"a": 3.594, "c": 6.433}, "sites": [["Fe", "1a", 0, 0, 0], ["Ni", "1c", 0.5, 0.5, 0], ["Ni", "4i", 0, 0.5, 0.2659], ["As", "1d", 0.5, 0.5, 0.5]], "relaxed_in": "r²SCAN", "starting_structure": "a calculated one from the Alexandria database"}, "values": {"sites": {"Fe": {"Vzz_1e21_V_per_m2": -0.66, "asymmetry": 0.0}, "Ni1": {"Vzz_1e21_V_per_m2": -1.56, "asymmetry": 0.0, "isotope": "61Ni", "quadrupole_coupling_size_MHz": 6.11, "highest_NQR_line_MHz": 3.06}, "Ni2": {"Vzz_1e21_V_per_m2": 0.92, "asymmetry": 0.99, "isotope": "61Ni", "quadrupole_coupling_size_MHz": 3.61, "highest_NQR_line_MHz": 2.08}, "As": {"Vzz_1e21_V_per_m2": 2.14, "asymmetry": 0.0, "Vzz_axis": "along c", "isotope": "75As", "quadrupole_coupling_size_MHz": 16.1, "highest_NQR_line_MHz": 8.06}}}, "ground_state": {"method": "r²SCAN", "program": "our DFT code", "energy_above_hull_meV_per_atom": 43, "magnetic_order": "antiferromagnetic"}, "notes_on_the_results": {"notes": ["By Löwdin's projections, As's p orbital along the axis of Vzz holds 1.29 electrons, and the two across it 1.33 each on average. These counts move charge from anions to cations, so they compare only between sites with like neighbours, and to about 0.03 electron. In our tests an imbalance of under 0.2 electron followed the gradient poorly.", "The gradient at Ni1 and Ni2 is less sure than the known error says. In our repeats of gradients over 0.3 × 10²¹ V/m² that passed our other checks, our DFT code's and VASP's sizes differed by over a quarter at 17 of 48 sites of Ni and 12 of 44 of Ir, against 4% of all others.", "At Fe, Ni1 and Ni2, a coarser mesh of k-points may change the gradient by up to a quarter, or by 0.04 × 10²¹ V/m² where it is small.", "Where the asymmetry is near 1, Vzz's sign and axis say little."]}, "run_times": {"this_property": ["Our DFT code, r²SCAN single point with electric field gradients, 2 runs (14 atoms, spin-polarised): 32 s (512 k-points) and 54 s (1,176 k-points) on 16 vCPUs (AMD EPYC).", "Our DFT code, r²SCAN single point (14 atoms, 512 k-points, spin-polarised): 34 s on 16 vCPUs (AMD EPYC).", "Together these used 32 vCPU-minutes."]}}